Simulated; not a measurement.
{"formula": "ScNiAs2", "space_group": "I4/mmm", "property": "magnetic ground state among collinear orders", "method": {"name": "r²SCAN", "program": "dft", "known_error": "On metals of V to Ni other than oxides and halides in our tests, it told rightly whether a magnet has a net moment or is an antiferromagnet in 82 of 96, made strong magnets' net moments 14% too large on average, and gave moments to 13 of 22 that have no magnetic order. Its competing phases and elements may have used any of our builds. Put on one zero, their energies agreed within 0.13 meV per atom in nine of ten, but about one magnetic run in fifty ended in another state."}, "notes": ["The moments are spins alone, and a site's is that within a sphere whose radius is about 0.4 of its atom's shortest bond.", "A label such as As2 counts that element's sites, in the structure's order.", "Plain r²SCAN's moments in the antiferromagnetic metals that we tested were about right where the measured ones are large, but 1 to 2 μB too high where those are about 2 μB or less. Plain r²SCAN also gives moments, small or large, to many metals that have no magnetic order."], "caution": "Some of these results are doubtful; see the notes after them.", "values": {"magnetic_order": "antiferromagnetic", "kind_of_order_is_decided_in_this_method": false, "net_moment_μB_per_formula_unit": 0.0, "site_moments_μB": {"Sc": [0.05, -0.05], "Ni": [0.62, -0.62], "As2": [0.06, -0.06]}, "list_of_orders": [{"order": "the ground state's order (spins opposed in none of the Ni–Ni pairs at 2.65 Å and all at 9.32 Å)", "energy_meV_per_magnetic_atom": -1.9}, {"order": "spins opposed in none of the Ni–Ni pairs at 2.65 Å and half at 9.32 Å", "energy_meV_per_magnetic_atom": 0.0}, {"order": "parallel spins", "energy_meV_per_magnetic_atom": 0}, {"order": "spins opposed in 1/4 of the Ni–Ni pairs at 2.65 Å and all at 9.32 Å (0.4 μB on Ni)", "energy_meV_per_magnetic_atom": 29}]}, "structure": {"cell": {"a": 3.754, "c": 18.645}, "sites": [["Sc", "4e", 0, 0, 0.1206], ["Ni", "4d", 0, 0.5, 0.25], ["As", "4c", 0, 0.5, 0], ["As", "4e", 0, 0, 0.3295]], "relaxed_in": "r²SCAN", "starting_structure": "a calculated one from the Alexandria database"}, "ground_state": {"method": "r²SCAN", "program": "dft", "energy_above_hull_meV_per_atom": 140}, "notes_on_the_results": {"notes": ["By their coarse meshes of k-points, the list's energies can be several meV off.", "The magnetic order is undecided, since the lowest states are too close to rank with confidence. One of them has a net moment of 0.8 μB per formula unit, and the values are for another. Spins are parallel out to 8.39 Å, and opposed in all of the Ni–Ni pairs at 9.32 Å and in none at 9.57 Å. The spins form alternating (001) layers, 9.3 Å apart.", "This is the lowest state found from 11 collinear starts. The list's distances and energies, per Ni, are from rougher runs with fewer k-points, on the structure relaxed from parallel spins. With the full k-points, and relaxed only where that promised a gain, this state lies 1.6 meV per Ni below parallel spins. Relaxing this order promised next to no gain, so its structure is the one to which the parallel start relaxed. The list leaves out further states, from +48 up."]}}